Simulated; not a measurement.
{"formula": "LaCoGe2", "space_group": "Cmcm", "property": "phonon spectrum", "method": {"name": "harmonic phonons by finite displacements in r²SCAN", "program": "The DFT code for the forces and phonopy 4.13 for the interpolation, with our own scripts for the force constants and sums", "known_error": "In our tests on crystals that r²SCAN makes magnetic metals, the highest optical frequency at Γ, without any longitudinal shift, was typically 4% from the measured one and at worst 19% (12 crystals), but it gave a stable ferromagnet (hcp Co) a large imaginary mode in two programs."}, "notes": ["The force constants are from frozen waves at 8 distinct wavevectors, on a superlattice that is at least 8 Å across.", "Its magnetic state has less symmetry than its space group, as has any distortion that comes with it, which can split modes, and where it makes two kinds of one named point, the softer is listed.", "The electrons are smeared by 0.15 eV, which weakens any anomaly that comes from the Fermi surface.", "On a superlattice under 10 Å across the displacements may be off by 5% or more, since it has few of the long waves on which they rest.", "The sums over the modes are given whether or not the crystal survives to each temperature, and leave out anharmonicity, thermal expansion, the electrons' part and the spins' part.", "The k-points can move a metal's low modes far: in our tests a denser mesh raised one by half in one metal, and made a large imaginary one real in another.", "The spectrum is that of this magnetic state, and weak moments that the real metal lacks could hide an instability.", "An instability that the Fermi surface causes between the calculated wavevectors could be missed, as could a weak one to a uniform strain.", "The Debye temperature is that of a Debye spectrum with the same mean frequency, and can lie far from the usual one, which rests on the sound waves.", "The dispersion's lines are in the reciprocal axes of the conventional cell, and run from Γ up to the wave that doubles the primitive cell. A point with * is interpolated, which is least sure for the lowest branches, and can make a real mode imaginary. On a superlattice under 10 Å across, a low mode with * can be off by half or more, as one was in our test of HfVGe. The moments make some equivalent directions unlike. Each line is only one of those, and its indices don't say which.", "Wavevectors q are in the reciprocal axes of the conventional cell. After ≡ comes the shortest equivalent one."], "caution": "The crystal's structure or ground state is in some doubt; see the notes after the results.", "structure": {"cell": {"a": 4.322, "b": 17.033, "c": 4.217}, "sites": [["La", "4c", 0, 0.11, 0.25], ["Co", "4c", 0, 0.3195, 0.25], ["Ge", "4c", 0, 0.4561, 0.25], ["Ge", "4c", 0, 0.7499, 0.25]], "relaxed_in": "r²SCAN", "starting_structure": "a calculated one from the Materials Project"}, "values": {"has_imaginary_modes": false, "highest_frequency_cm-1": 269, "optical_frequencies_at_gamma_cm-1": [61, 92, 92, 99, 106, 109, 113, 118, 132, 141, 146, 165, 170, 175, 185, 195, 198, 213, 236, 251, 269], "frequencies_at_zone_boundary_cm-1": {"q = (1, 0, 0) ≡ (0, 1, 0)": [45, 51, 58, 62, 78, 81, 88, 99, 104, 114, 129, 134, 140, 144, 148, 163, 184, 191, 194, 201, 213, 236, 259, 261], "q = (0, 0, 1/2)": [76, 76, 97, 99, 106, 107, 108, 110, 114, 115, 119, 121, 159, 160, 170, 172, 183, 187, 202, 202, 215, 217, 253, 258], "q = (1, 0, 1/2) ≡ (0, 1, 1/2)": [78, 78, 97, 97, 104, 106, 106, 106, 109, 111, 121, 124, 167, 169, 170, 170, 182, 186, 202, 203, 215, 216, 252, 257], "q = (1/2, 1/2, 0)": [78, 81, 90, 93, 94, 111, 112, 114, 116, 117, 122, 130, 130, 162, 163, 168, 182, 192, 202, 203, 226, 227, 246, 263], "q = (1/2, 1/2, 1/2)": [87, 90, 90, 94, 100, 100, 119, 123, 126, 128, 133, 136, 145, 146, 167, 168, 180, 185, 191, 191, 211, 212, 256, 257]}, "dispersion_cm-1": {"(ζ, 0, 0)": {"ζ = 0": [0, 0, 0, 61, 92, 92, 99, 106, 109, 113, 118, 132, 141, 146, 165, 170, 175, 185, 195, 198, 213, 237, 251, 269], "ζ = 1/4*": [46, 50, 77, 80, 92, 99, 105, 110, 111, 119, 124, 135, 138, 143, 168, 172, 178, 193, 194, 206, 208, 235, 248, 267], "ζ = 1/2*": [77, 82, 89, 94, 94, 109, 113, 114, 116, 117, 122, 130, 130, 161, 165, 166, 183, 192, 202, 203, 225, 227, 246, 263], "ζ = 3/4*": [62, 65, 69, 80, 85, 96, 96, 116, 119, 124, 130, 133, 138, 140, 146, 168, 192, 192, 193, 205, 210, 234, 253, 262], "ζ = 1": [45, 51, 58, 62, 78, 81, 88, 99, 104, 114, 129, 134, 140, 144, 148, 163, 184, 191, 194, 201, 213, 236, 259, 261]}, "(0, ζ, 0)": {"ζ = 0": [0, 0, 0, 61, 92, 92, 99, 106, 109, 113, 118, 132, 141, 146, 165, 170, 175, 185, 195, 198, 213, 237, 251, 269], "ζ = 1/4*": [14, 15, 23, 61, 87, 90, 101, 107, 109, 110, 120, 132, 141, 147, 162, 165, 181, 185, 194, 198, 213, 236, 252, 268], "ζ = 1/2*": [27, 29, 45, 62, 79, 86, 101, 105, 107, 111, 124, 133, 143, 147, 152, 164, 184, 187, 194, 199, 213, 236, 254, 266], "ζ = 3/4*": [39, 42, 60, 65, 69, 83, 97, 100, 105, 113, 127, 133, 144, 144, 148, 164, 184, 190, 194, 200, 213, 236, 256, 263], "ζ = 1": [45, 51, 58, 62, 78, 81, 88, 99, 104, 114, 129, 134, 140, 144, 148, 163, 184, 191, 194, 201, 213, 236, 259, 261]}, "(0, 0, ζ)": {"ζ = 0": [0, 0, 0, 61, 92, 92, 99, 106, 109, 113, 118, 132, 141, 146, 165, 170, 175, 185, 195, 198, 213, 237, 251, 269], "ζ = 1/8*": [21, 28, 47, 67, 93, 94, 99, 104, 109, 122, 124, 130, 139, 145, 168, 169, 175, 184, 194, 201, 213, 233, 252, 268], "ζ = 1/4*": [41, 56, 79, 88, 93, 97, 100, 104, 112, 125, 127, 136, 140, 141, 170, 176, 178, 183, 192, 208, 212, 227, 253, 264], "ζ = 3/8*": [60, 81, 86, 97, 101, 103, 105, 109, 114, 118, 124, 131, 143, 155, 173, 179, 180, 187, 192, 209, 213, 220, 253, 260], "ζ = 1/2": [76, 76, 97, 99, 106, 107, 108, 110, 114, 115, 119, 121, 159, 160, 170, 172, 183, 187, 202, 202, 215, 217, 253, 258]}}, "density_of_states": {"bin_width_cm-1": 20, "percent_of_modes": [0, 1, 2, 6, 13, 16, 14, 8, 8, 12, 9, 3, 6, 3]}, "mean_frequency_cm-1": 149, "mean_frequency_by_element_cm-1": {"La": 111, "Co": 178, "Ge": 153}, "debye_temperature_of_the_mean_frequency_K": 285, "widest_gap_cm-1": 8, "branch_groups": [{"branches": 22, "range_cm-1": [0, 237], "kinetic_energy_percent": {"Ge": 51, "La": 27, "Co": 22}}, {"branches": 2, "range_cm-1": [245, 269], "kinetic_energy_percent": {"Co": 62, "Ge": 37}}], "zero_point_energy_meV_per_atom": 27.6, "vibrational_free_energy_meV_per_atom": {"50 K": 27, "100 K": 23, "200 K": 2, "298 K": -30, "600 K": -171, "1000 K": -418}, "vibrational_entropy_J_per_K_mol_atoms": {"50 K": 3.6, "100 K": 12.5, "200 K": 26.5, "298 K": 35.7, "600 K": 52.7, "1000 K": 65.4}, "isochoric_heat_capacity_J_per_K_mol_atoms": {"50 K": 8.2, "100 K": 17.2, "200 K": 22.5, "298 K": 23.8, "600 K": 24.6, "1000 K": 24.8}, "isochoric_specific_heat_at_298_K_J_per_g_K": 0.277, "mean_on_site_force_constant_N_per_m": {"La": 108, "Co": 122, "Ge": 112}, "rms_displacement_along_one_axis_at_298_K_Å": {"La": 0.077, "Co": 0.084, "Ge": 0.085}, "rms_displacement_along_one_axis_at_0_K_Å": {"La": 0.035, "Co": 0.044, "Ge": 0.042}, "rms_displacement_by_axis_at_298_K_Å": {"La": {"a": 0.078, "b": 0.077, "c": 0.076}, "Co": {"a": 0.091, "b": 0.077, "c": 0.085}, "Ge": {"a": 0.096, "b": 0.077, "c": 0.08}}}, "ground_state": {"method": "r²SCAN", "program": "dft", "energy_above_hull_meV_per_atom": 0, "magnetic_order": "antiferromagnetic"}, "notes_on_the_results": {"notes": ["The zone's boundary is listed only where a wave doubles the cell. The softest mode there has 46% of its kinetic energy on Ge, 35% on La and 19% on Co, and moves the atoms mostly along a.", "The forces are those of its calculated antiferromagnetic order at 0 K.", "The remaining notes are on the crystal's structure and ground state.", "Only some starts reach its moments, and DFT often gives such a metal moments that the real one lacks, so this one's may not be real.", "In its magnetic order, a distortion strains the crystal by up to 0.3%, which is averaged out in the structure that is given."]}, "run_times": {"this_property": ["r²SCAN single point, 109 runs (spin-polarised): from 66 s (16 atoms, 288 k-points) to 4.2 min (32 atoms, 144 k-points) on 16 vCPUs (AMD EPYC), summing to 4.4 h.", "phonopy, phonon spectrum and thermal properties from given force constants (8 atoms): 2 s on 4 vCPUs (AMD EPYC).", "phonopy, phonon density of states from given force constants (8 atoms): 1 s on 4 vCPUs (AMD EPYC).", "phonopy, phonon dispersion from given force constants (8 atoms): 2 s on 4 vCPUs (AMD EPYC).", "Together these used 71 vCPU-hours."]}}